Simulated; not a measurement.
{"formula": "Y2IrCu", "space_group": "P4/mmm", "property": "Bader charges", "method": {"name": "r²SCAN, with Bader's analysis of the density", "program": "our DFT code", "known_error": "In our tests on over 100 crystals, our DFT code's and VASP's mean charges of an element differed by 0.01 e in the median, and by about 0.3 e at most, in perchlorates, where our DFT code's match a calculation with all the electrons."}, "notes": ["A Bader charge is not an oxidation state: in a salt it's usually smaller, and in an alloy it also counts how the atoms share the space.", "Our own script averages the atoms' charges, and gives any maximum of the density on a bond between two like atoms of a non-metal or metalloid to those atoms.", "Electrons between the atoms, as in an electride, count as an atom's unless the density has a maximum there.", "The values leave out spin–orbit coupling."], "caution": "The crystal's structure or ground state is in some doubt; see the notes after the results.", "values": {"mean_charges_e": {"Y": 1.61, "Ir": -2.07, "Cu": -1.15}, "mean_basin_volumes_Å3": {"Y": 15.0, "Ir": 29.2, "Cu": 21.7}}, "structure": {"cell": {"a": 4.857, "c": 3.431}, "sites": [["Y", "2e", 0, 0.5, 0.5], ["Ir", "1a", 0, 0, 0], ["Cu", "1c", 0.5, 0.5, 0]], "relaxed_in": "r²SCAN", "starting_structure": "a calculated one from the Open Quantum Materials Database"}, "ground_state": {"method": "r²SCAN", "program": "our DFT code", "energy_above_hull_meV_per_atom": 60, "magnetic_order": "none"}, "notes_on_the_results": {"notes": ["The remaining notes are on the crystal's structure and ground state.", "The crystal lies 60 meV per atom above another structure of this formula, one from Alexandria in space group P2_1/m."]}, "run_times": {"this_property": ["Our DFT code, r²SCAN single point with Bader charges (4 atoms, 2,560 k-points): 27 s on 4 vCPUs (Intel Xeon)."]}}